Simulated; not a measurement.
{"formula": "YPd7Sb2", "space_group": "I4/mmm", "property": "relaxed structure and formation energy", "method": {"name": "r²SCAN", "program": "dft", "known_error": "On compounds other than oxides and halides in our tests, it missed measured formation enthalpies by 0.06 eV per atom and volumes by 1.6% on average. Its competing phases and elements may have used any of our builds. Put on one zero, their energies agreed within 0.13 meV per atom in nine of ten, but about one magnetic run in fifty ended in another state."}, "notes": ["A learned potential took the relaxation's first steps, and DFT finished it. No distortion of lower symmetry was looked for, except any that an order of spins or orbitals brings, so the crystal may be unstable against one.", "The values with spin–orbit coupling rest on a further run, with no atom moved. All the others leave it out.", "The hull is built from a list of measured and predicted phases of these elements, in the same method. Most of those were relaxed by a learned potential and then loosely by DFT, which in a few left the potential's cell as it was.", "In our tests the cohesive energies of 22 transition metals missed by 0.4 eV per atom on average, and a compound carries its elements' errors in proportion.", "The states at the Fermi level are averaged over about 0.1 eV.", "A label such as Pd1 counts that element's sites, in the structure's order.", "The formation energy is relative to hcp Y (ferromagnetic in r²SCAN, unlike the real metal; the moments lower that metal by about 40 meV per Y atom), fcc Pd (ferromagnetic in r²SCAN, unlike the real metal; the moments lower that metal by about 10 meV per Pd atom) and rhombohedral Sb.", "Our list of phases has no other structure of this formula, so none was compared."], "values": {"formation_energy_eV_per_atom": -0.6, "energy_above_hull_meV_per_atom": 45, "cohesive_energy_eV_per_atom": 4.39, "band_gap_eV": 0.0, "states_at_fermi_level_per_eV_per_atom": 0.41, "unenhanced_sommerfeld_coefficient_mJ_per_K2_per_mol_of_atoms": 0.96, "density_g_per_cm3": 9.69, "volume_Å3_per_atom": 18.46, "magnetic_order": "none", "formation_energy_with_spin_orbit_eV_per_atom": -0.592, "band_gap_with_spin_orbit_eV": 0.0, "states_at_fermi_level_with_spin_orbit_per_eV_per_atom": 0.4, "dimensions_of_bonding": 3, "is_polar": false, "nearest_neighbours_Å": {"Pd–Sb": 2.65, "Y–Pd": 2.89}, "neighbours": {"Y": "12 Pd (4 at 2.89 and 8 at 2.91 Å) [cuboctahedron]", "Pd1": "4 Y at 2.89 Å and 8 Pd at 2.91 Å [cuboctahedron]", "Pd2": "4 Sb at 2.70 Å and 6 Pd (4 at 2.89 and 2 at 3.45 Å)", "Pd3": "2 Sb at 2.65 Å, 7 Pd (4 at 2.89, 2 at 2.91 and 1 at 3.45 Å) and 2 Y at 2.91 Å", "Sb": "8 Pd (4 at 2.65 and 4 at 2.70 Å) [cube]"}, "lowest_mixture_of_other_formulas": [{"formula": "Y3Pd13Sb2", "space_group": "P4/mmm", "share_of_atoms": 0.474, "formation_energy_eV_per_atom": -0.755, "structure_is_from": "our own calculations"}, {"formula": "Pd8Sb3", "space_group": "R-3c", "share_of_atoms": 0.463, "formation_energy_eV_per_atom": -0.45, "structure_is_from": "the Materials Project"}, {"formula": "YPdSb", "space_group": "F-43m", "share_of_atoms": 0.063, "formation_energy_eV_per_atom": -1.244, "structure_is_from": "the Materials Project"}], "energy_above_that_mixture_meV_per_atom": 45}, "structure": {"cell": {"a": 4.089, "c": 22.09}, "sites": [["Y", "2a", 0, 0, 0], ["Pd", "2b", 0, 0, 0.5], ["Pd", "4d", 0, 0.5, 0.25], ["Pd", "8g", 0, 0.5, 0.0938], ["Sb", "4e", 0, 0, 0.3298]], "relaxed_in": "r²SCAN", "before_relaxation": {"source": "a calculated one from the Alexandria database", "space_group": "I4/mmm", "cell": {"a": 4.148, "c": 22.012}, "sites": [["Y", "2a", 0, 0, 0], ["Pd", "2b", 0, 0, 0.5], ["Pd", "4d", 0, 0.5, 0.25], ["Pd", "8g", 0, 0.5, 0.0945], ["Sb", "4e", 0, 0, 0.3291]]}}, "notes_on_the_results": {"notes": ["No lower state came from starting with parallel or opposed spins."]}, "run_times": {"relaxation_and_ground_state": ["The learned potential PET-MAD, first guess at the structure, which DFT may not use (10 atoms): 14 s on 4 vCPUs (Intel Xeon).", "r²SCAN single point, 8 runs (10 atoms): from 9 s (243 k-points, light settings) to 19 s (576 k-points) on 4 vCPUs (AMD EPYC), summing to 1.8 min.", "r²SCAN single point, 3 runs (20 atoms, 100 k-points, spin-polarised, light settings): 12 to 17 s each on 16 vCPUs (AMD EPYC), summing to 44 s.", "r²SCAN relaxation (10 atoms, 243 k-points, 5 steps): 7 s on 16 vCPUs (AMD EPYC).", "r²SCAN single point with band energies (10 atoms, 256 k-points, bands at 119 k-points): 12 s on 16 vCPUs (AMD EPYC).", "r²SCAN single point with density of states (10 atoms, 147 k-points, 1,176-point k-mesh for the density of states): 13 s on 4 vCPUs (AMD EPYC).", "r²SCAN+SOC single point with density of states (10 atoms, 147 k-points, 1,176-point k-mesh for the density of states): 24 s on 16 vCPUs (AMD EPYC).", "Together these used 32 vCPU-minutes."]}}